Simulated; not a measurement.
{"formula": "NiIrPt", "space_group": "P4/nmm", "property": "plasma frequency and Fermi velocity", "method": {"name": "r²SCAN", "program": "The DFT code and BoltzTraP2 26.3.1", "known_error": "In our tests on 28 metals, its plasma frequencies missed the measured ones by 13% in the median and were mostly too high, most of all in the magnets Fe and FeSn, at 1.7 and 2.6 times the measured."}, "notes": ["BoltzTraP2 interpolated the bands from 598 irreducible k-points. The sums over the Fermi surface are at 300 K, without spin–orbit coupling. The plasma frequency is Drude's, unscreened. All electrons are taken to have one mean free path λ, which isn't calculated. Correlations that make electrons heavier are left out.", "These are the figures of the magnetic order that is given, and can change much with that order.", "The remaining notes are on the crystal's structure and ground state.", "r²SCAN can give a metal moments that are too large, or that the real one lacks, and can choose the wrong order."], "values": {"plasma_frequency_eV": 6.07, "rms_fermi_velocity_1e5_m_per_s": 4.31, "resistivity_times_mean_free_path_1e-16_ohm_m2": 6.39, "lowest_plasma_frequency_eV": 5.1, "highest_plasma_frequency_eV": 6.5, "resistivity_times_mean_free_path_along_best_axis_1e-16_ohm_m2": 5.55, "resistivity_times_mean_free_path_along_worst_axis_1e-16_ohm_m2": 9.16}, "structure": {"origin_choice": 2, "cell": {"a": 2.712, "c": 10.971}, "sites": [["Ni", "2c", 0.25, 0.25, 0.2434], ["Ir", "2c", 0.25, 0.25, 0.9138], ["Pt", "2c", 0.25, 0.25, 0.595]], "relaxed_in": "r²SCAN", "starting_structure": "a calculated one from the Alexandria database"}, "ground_state": {"method": "r²SCAN", "program": "dft", "energy_above_hull_meV_per_atom": 59, "magnetic_order": "antiferromagnetic"}, "notes_on_the_results": {"notes": ["The plasma frequency is 6.50 eV in the ab plane and 5.10 along c, with a root mean square of 6.07. On their own k-mesh, these sums have 1.02 states per eV and atom at the Fermi level.", "The resistivity times λ is 5.55 × 10⁻¹⁶ Ω m² in the ab plane and 9.16 along c, with a harmonic mean of 6.39."]}, "run_times": {"this_property": ["r²SCAN single point with band energies (6 atoms, 1,014 k-points, bands at 98 k-points, spin-polarised): 31 s on 4 vCPUs (AMD EPYC).", "r²SCAN single point with band energies, 4 runs (6 atoms, 1,014 k-points, spin-polarised): from 22 s (bands at 320 k-points) to 30 s (bands at 598 k-points) on 16 vCPUs (AMD EPYC), summing to 1.7 min.", "BoltzTraP2, band interpolation and Boltzmann transport, 3 runs (6 atoms, 22 bands): from 11 s (98 irreducible k-points) to 16 s (598 irreducible k-points) on 4 vCPUs (Intel Xeon), summing to 40 s.", "Together these used 32 vCPU-minutes."]}}